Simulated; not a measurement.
{"step": "Ru(dmbd)* → Ru(CH3C(CH)C(CH2)CH3)* + H*", "abbreviations": {"dmbd": "2,3-dimethylbutadiene, C6H10"}, "face": "RuAl(110)", "about": "Part of a network of reactions for the thermal atomic layer deposition of RuAl on itself. The slab was cut from the crystal at rev-vdW-DF2's lattice (a = 2.993 Å), and is 6.3 Å thick, with its lowest 50% of atoms held and Al and Ru outermost. In rev-vdW-DF2 its surface energy is 42% above that of the lowest face that was tried, (100), at chemical potentials midway between those of the film's equilibria with its two neighbouring solids. In rev-vdW-DF2's tests of this slab with Cl, CO and an adatom, a finer k-mesh than the energies' moved an energy of adsorption by up to 0.007 eV (0.4%), a wider cell (where the site was the same) by 0.01 eV (0.6%), and more held layers by 0.05 eV (2.7%), where the percentages are of those energies' mean size. The clean slab has no moment in rev-vdW-DF2, but r²SCAN+rVV10 has a magnetic state that is 1 meV an atom lower, which isn't used.", "method": "Plane-wave PAW DFT in our DFT code. rev-vdW-DF2 made the structures and vibrations, from starts that learned potentials proposed, and r²SCAN+rVV10, optB88-vdW and RPBE are single points on those structures. optB88-vdW is close kin to rev-vdW-DF2, so their agreement shows little, and RPBE has no dispersion, so it binds large fragments too weakly. A star marks what is adsorbed. Each fragment is alone in its cell on a clean face, where a film that grows is crowded and rough. Energies are electronic, with no zero-point energy unless they say so. The slab is Al32Ru32, with its lowest 32 atoms held, in a cell of 1.01 nm² by 25 Å, with a dipole correction. Its k-mesh is 2×2 shifted for structures and 3×3 for energies, which are extrapolated from a Gaussian smearing of 0.2 eV. Each energy had a search for lower electronic states. rev-vdW-DF2's also tested for a magnet, and the other methods have spin only where it found one. Wavenumbers are with the slab held still, so by the reduced mass the stretch of a bond to one of its atoms is too low, by up to about half where that atom is much the lighter. Reactants and products are each at their lowest found, and apart, from runs that aren't among those timed here. Atoms count as bonded within 1.22 times the sum of their covalent radii plus 0.1 Å, and hollows of different stacking aren't told apart.", "search": "The learned potential PET-MAD began 18 scans and 40 guesses with the bonds half made, and refined the lowest, which it also tried at 24 other places. Another learned potential climbed from 32 copies of the lowest tops. DFT tried 2 of the lowest paths, and a lower one may exist. Moves between sites and conformers are taken to be faster than the step. One calculator jumped between all these structures, which is the likely cause of any warning on its trajectory's energy.", "known_errors": ["Against 15 barriers of small molecules on Ru, Rh, Ir and NiAl, derived from measurements (three are those of functionals that match molecular beams, one of them RPBE), the mean absolute error was 0.41 eV (46% of the mean size) in rev-vdW-DF2, 0.50 (55%) in r²SCAN+rVV10, 0.35 (39%) in optB88-vdW and 0.16 (18%) in RPBE. On average rev-vdW-DF2 put the 7 from the gas 0.56 eV (77%) too low, the 5 splittings on the surface 0.29 eV (31%) too low and the 3 recombinations 0.28 eV (22%) too high. In rev-vdW-DF2, 29 differences between them of over 0.2 eV (0.87 on average) were 58% off, and 86% had the right sign. So rev-vdW-DF2 missed our pass mark (0.2 eV and 25%, with differences under 50% off and 85% right in sign). RPBE met it. Trends between faces are barely tested. No measured case had a halogen, a precursor or a large ligand, or was on Mo or a silicide.", "In all 26 whole reactions that were checked against tabulated enthalpies (of metal halides, carbonyls and RuO₄), all four methods put the way from the gaseous precursor to the film too far uphill, by a mean 1.6 to 1.9 eV a molecule (47% to 57% of the mean size). Their spread doesn't show this error, and how it's shared among the steps is unknown.", "A random 162 steps were searched again on PET-MAD alone, about three times as hard and from another seed. In rev-vdW-DF2 its top was over 0.1 eV lower (about 14% of a typical barrier) in 24, and that much higher in 11. Only 10 of the lower ones were converged saddles that lead to the products, and those were at most 0.5 eV lower.", "As a test of the program alone, VASP made r²SCAN+rVV10 single points on the same structures for 1099 steps of smaller fragments without spin. Its barriers differed from our DFT code's by a mean 0.004 eV (0.6% of their mean size), and by at most 0.03."], "outcome": "The top is a saddle that was converged on DFT's forces, with a negative curvature along its mode. DFT relaxations from its two sides gave the structures before and after it. Those could stop at 0.05 eV/Å, so either may be a shelf and no true minimum.", "top_above_the_reactants_eV": {"rev-vdW-DF2": 0.74, "r²SCAN+rVV10": 0.69, "optB88-vdW": 0.86, "RPBE": 0.86, "range": "0.17 eV, 22% of their mean size (0.17 eV without RPBE)"}, "reaction_energy_eV": {"rev-vdW-DF2": -0.17, "r²SCAN+rVV10": -0.31, "optB88-vdW": -0.01, "RPBE": 0.4, "range": "0.71 eV, 319% of their mean size (0.30 eV without RPBE)", "signs": "differ, but only by RPBE's"}, "rates": {"about": "By transition-state theory, at kT/h over the highest in free energy of the top and the two sides, with no tunnelling, diffusion or count of equivalent paths. Where two fragments meet, a constant is per site, and is to be multiplied by both coverages. The adsorbate's atoms vibrate harmonically on a rigid slab, with imaginary modes and those under 50 cm⁻¹ raised to that, which understates the entropy of what is loosely bound.", "°C": [200, 300, 400], "forward": {"rev-vdW-DF2_zero_point_change_to_the_top_eV": -0.19, "rev-vdW-DF2_prefactor_over_the_top_at_300_°C_per_s": "2.0e+12", "log10_rate_constant_per_s": {"rev-vdW-DF2": [6.4, 7.5, 8.2], "r²SCAN+rVV10": [6.8, 7.8, 8.5], "optB88-vdW": [5.0, 6.3, 7.3], "RPBE": [5.1, 6.4, 7.3], "range": [1.8, 1.5, 1.2], "range_without_RPBE": [1.8, 1.5, 1.2]}}, "backward": {"rev-vdW-DF2_zero_point_change_to_the_top_eV": -0.01, "rev-vdW-DF2_prefactor_over_the_top_at_300_°C_per_s": "6.6e+13", "log10_rate_constant_per_s": {"rev-vdW-DF2": [4.3, 6.0, 7.2], "r²SCAN+rVV10": [3.2, 5.1, 6.5], "optB88-vdW": [4.6, 6.3, 7.5], "RPBE": [9.1, 9.9, 10.6], "range": [5.9, 4.8, 4.1], "range_without_RPBE": [1.4, 1.2, 1.0]}}}, "in_rev-vdW-DF2": {"apart": {"Ru(dmbd)*": "Ru to 2 Al and 2 Ru", "Ru(CH3C(CH)C(CH2)CH3)*": "Ru to 1 Al and 2 Ru; C to 1 Al and 1 Ru; C to 1 Ru (×3)", "H*": "H to 2 Ru"}, "along_the_path": {"before": {"eV_against_the_top_on_the_structures_mesh": -0.39, "parting_C11–H12_Å": 1.14, "bonded": "Ru to 2 Al and 2 Ru; C to 1 Ru; H to 1 Ru"}, "top": {"eV_against_the_top_on_the_structures_mesh": 0.0, "parting_C11–H12_Å": 1.67, "bonded": "Ru to 2 Al and 2 Ru; C to 1 Ru; H to 1 Ru"}, "after": {"eV_against_the_top_on_the_structures_mesh": -0.08, "parting_C11–H12_Å": 2.15, "bonded": "Ru to 2 Al and 2 Ru; C to 1 Ru; H to 1 Ru"}}, "at_the_top": {"bonds_to_the_slab_Å": {"Ru1–Ru(s)": [2.46, 2.9], "Ru1–Al(s)": [2.47, 2.54], "C11–Ru(s)": [2.09], "H12–Ru(s)": [1.67]}, "own_bonds_Å": {"Ru1–C2": 2.19, "Ru1–C5": 2.19, "C2–C5": 1.43, "C5–C6": 1.51, "Ru1–C10": 2.17, "C5–C10": 1.45, "Ru1–C11": 2.1, "C10–C11": 1.46, "C10–C14": 1.5}, "bader_charge_e": -0.79, "bader_charges_e": {"Ru1": -0.29, "C2": -0.15, "C5": -0.07, "C6": 0.03, "C10": -0.07, "C11": -0.25, "C14": 0.02}, "work_function_eV": {"clean": 4.91, "with_it": 4.1}, "d_band_centre_of_the_bonded_atoms_when_clean_eV": -0.83, "largest_move_of_a_slab_atom_Å": 0.23, "wavenumbers_cm-1": "692i 48 74 96 120 130 152 162 195 212 253 330 349 372 423 448 464 512 560 602 691 720 854 867 899 942 974 984 1011 1073 1148 1243 1309 1326 1357 1360 1374 1407 1435 1441 1456 1775 2717 2929 2933 2991 2997 3022 3026 3029 3103", "structure_Å": "Ru1 0.00 0.00 1.80; C2 0.47 0.62 3.85; H3 0.36 1.71 3.84; H4 1.40 0.27 4.29; C5 -0.65 -0.26 3.88; C6 -0.56 -1.59 4.59; H7 -0.91 -2.42 3.96; H8 -1.19 -1.58 5.50; H9 0.47 -1.79 4.89; C10 -1.78 0.06 3.04; C11 -1.61 1.27 2.24; H12 -3.04 1.65 1.47; H13 -1.36 2.22 2.74; C14 -3.01 -0.80 3.04; H15 -3.69 -0.50 3.85; H16 -2.79 -1.87 3.15; H17 -3.59 -0.65 2.09; Al(s) -1.32 -1.19 -0.02; Al(s) 0.61 1.54 -0.03; Ru(s) -2.01 1.32 0.19; Ru(s) 1.31 -1.03 0.00"}}, "run_times": ["a search for a fragment's poses with the learned potential PET-MAD (81 atoms): 609 s on 16 vCPUs (AMD EPYC).", "a search for a step's saddles with the learned potential PET-MAD (81 atoms): 849 s on 16 vCPUs (Intel Xeon).", "rev-vdW-DF2 search for a saddle and its ends in our DFT code, with the learned potential PET-MAD choosing the steps (81 atoms): 1,226 s on 16 vCPUs (Intel Xeon).", "rev-vdW-DF2 relaxation of a slab in our DFT code (64 atoms): 22 s on 16 vCPUs (AMD EPYC).", "rev-vdW-DF2 single point on a slab in our DFT code, with a search for lower electronic states, 3 runs (64 to 81 atoms): 15 to 615 s each on 16 vCPUs (AMD EPYC, Intel Xeon).", "r²SCAN+rVV10 single point on a slab in our DFT code, with a search for lower electronic states, 2 runs (64 to 81 atoms): 202 to 205 s each on 16 vCPUs (Intel Xeon).", "optB88-vdW single point on a slab in our DFT code, with a search for lower electronic states, 2 runs (64 to 81 atoms): 29 to 57 s each on 16 vCPUs (AMD EPYC, Intel Xeon).", "RPBE single point on a slab in our DFT code, with a search for lower electronic states, 2 runs (64 to 81 atoms): 24 to 36 s each on 16 vCPUs (AMD EPYC).", "searches for saddles and their ends with a learned potential, and not DFT (81 atoms): 7 s on one shared H100.", "rev-vdW-DF2 force constants of an adsorbate by finite differences in our DFT code, 3 runs (81 atoms): 541 to 896 s each on 16 vCPUs (AMD EPYC, Intel Xeon)."]}